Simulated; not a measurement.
{"material": "I4/mcm Fe₂B(001) on I4₁md NbAs(001)", "family": "joints between two conductors", "design": {"substrate": "NbAs", "film": "Fe2B", "fit": 1}, "method": "One abrupt interface between two stoichiometric slabs in vacuum, at 0 K, with the film strained to the substrate. Indices are on the axes of each space group's standard setting. Each crystal was relaxed beforehand in r²SCAN+rVV10 in VASP. The learned potential PET-MAD ranked its faces and endings, and with D3 chose the arrangement, and but for magnetic metals and some other magnets set the film's thinning and inner displacements and each slab's far face, which DFT holds as they are. On earlier builds of our DFT code (PAW, 480 eV, dipole correction), r²SCAN+rVV10 first relaxed up to 6 Å on each side of the interface, and the same atoms of each slab alone, for up to three pairs of endings. The reported pair is the one that then had the highest work of separation less the cost of its two cuts, which is the potential's less what the bare slabs gain in DFT. The (001) of NbAs is cut with its metal outermost. Wherever its bare slab's outer plane isn't yet wholly of As, the method starts that slab again with its outer bilayer slid and turned over, so that each Nb lies over an atom of As in the next bilayer, and each As over one of Nb. The film is then joined to the substrate again. PET-MAD, with D3, tries 48 placings of the two relaxed slabs as rigid bodies, and r²SCAN+rVV10 relaxes the best. That cell ends 1.93 J/m² above the first, so the first is reported. In the reported joined cell, NbAs's outer plane is still wholly of Nb. The other bare slab is the search's own, and may not be its lowest.", "check_against_measurements": {"summary": "The works were compared with published values for 30 pairs. The 6 pairs of solid elements, whose values rest on estimated surface energies, were 0.27 J/m² off (root mean square), but the 24 of a metal on a carbide, nitride or boride, mostly measured as liquid drops and then raised by 28% (the median by which the solid metals' calculated surface energies exceed their liquids' measured surface tensions), were 1.3 J/m² too high on average, and their differences hardly beat predicting none (1.15 against 1.26 J/m²). The work functions of 41 faces, nearly all of elements, were 0.31 eV off, and 0.11 eV too low on average. Works between other compounds, and the distance, are unchecked. About a fifth of the library was added after this comparison: most of its magnets, ordered alloys and semimetals, every crystal of over 24 atoms, and those with Pr, Nd or a noble gas.", "properties": {"work of separation": {"bar": "missed, with an error in a change of 1.18 J/m², against a bar of 0.45 and 1.44 for predicting no change", "least_change_taken_as_resolved": "1.45 J/m²"}, "contact potential": {"bar": "missed, with an error in a change of 0.41 eV, against a bar of 0.30 and 0.82 for predicting no change", "least_change_taken_as_resolved": "0.45 eV"}}}, "warnings": ["Nothing tests how far the two crystals would react in time, or whether this interface could be grown. Other faces, endings or oxygen contents can give very different values."], "caution": "Some of these results are doubtful; see the notes after them.", "substrate": {"formula": "NbAs", "space_group": "I4_1md", "lattice_lengths_A": [3.454, 3.454, 11.718], "face": "(001)", "cells_in_the_ending": 1, "outer_planes_before_relaxing": "Nb, As at 1.0 Å, Nb at 2.9 Å", "on_the_relaxed_bare_face": "each element's outermost atom lies at a depth of 0.0 Å for As and 1.0 Å for Nb", "bare_work_function_eV": 4.46}, "film": {"formula": "Fe2B", "space_group": "I4/mcm", "lattice_lengths_A": [5.081, 5.081, 4.226], "face": "(001)", "cells_in_the_ending": 1, "outer_planes_before_relaxing": "B₂, Fe₄ at 1.1 Å, B₂ at 2.1 Å", "on_the_relaxed_bare_face": "each element's outermost atom lies at a depth of 0.0 Å for B and 0.7 Å for Fe", "note": "The lattice lengths are the unstrained crystal's, and the bare levels the strained film's.", "bare_work_function_eV": 5.32}, "fit": "1 cell of Fe₂B(001) on 2 of NbAs(001), with [100] along [1-10], in 23.9 Å² and 52 atoms; the film is strained by −3.9% and −3.9% in the plane and +4.3% along its normal", "values": {"work_of_separation_J_per_m2": 3.42, "shortest_distance_across_A": 2.22, "contact_potential_eV": 0.85}, "standard_errors": {}, "definitions": {"work_of_separation_J_per_m2": "The energy to part the interface into two relaxed slabs, with the film still strained.", "shortest_distance_across_A": "The shortest distance between an atom of the substrate and one of the film.", "contact_potential_eV": "The film's work function less the substrate's, on the bare faces that join."}, "search": ["the learned potential PET-MAD, with D3's dispersion, relaxed 30 placings of 3 pairs of endings, and has a work of separation of 6.72 J/m² for this one, against its own bare slabs", "NbAs ends, before relaxing and in one cell of its face, in Nb, As at 1.0 Å, Nb at 2.9 Å", "Fe₂B ends, before relaxing and in one cell of its face, in B₂, Fe₄ at 1.1 Å, B₂ at 2.1 Å", "the potential has no spin, and was given Cr in place of Fe", "in the search, ferromagnetic Fe₂B kept its bulk's structure throughout"], "other_endings": ["ranked 0.67 J/m² behind, before the first pair was started again, was the pair with Fe₂B ending in B, Fe₄ at 1.1 Å, B₂ at 2.1 Å (the cut goes through a plane of B₂, and leaves it partly filled, with B)", "ranked 1.54 J/m² behind, before the first pair was started again, was the pair with Fe₂B ending in Fe₄, B₂ at 1.1 Å, Fe₄ at 2.1 Å", "only the first pair of endings was started again, so the others' values aren't given"], "bonding": "shortest distance across 2.22 Å (B–As, the film's atom first); contacts within 1.17 times their covalent radii and 0.7 Å of both atoms' shortest: B–As 8.4 per nm² at 2.22 Å, Fe–Nb 33.5 per nm² at 2.59–3.16 Å, B–Nb 33.5 per nm² at 2.69–2.70 Å", "structure": {"cell_A": [[3.454, 3.454, 0.0], [-3.454, 3.454, 0.0], [0.0, 0.0, 38.4]], "symbols": "As Nb As Nb As Nb As Nb As Nb As Nb As Nb As Nb Fe Fe Fe Fe B B Fe Fe Fe Fe B B Fe Fe Fe Fe B B Fe Fe Fe Fe B B Fe Fe Fe Fe B B Fe Fe Fe Fe B B", "substrate_atoms": 16, "positions_from_the_learned_potential_A": [[-1.73, 5.17, 7.66], [0.0, 6.9, 8.58], [0.0, 1.72, 10.58], [-1.73, 3.45, 11.55], [-0.0, 6.9, 13.5], [1.72, 1.73, 14.46], [1.73, 3.45, 16.36], [0.0, 5.18, 17.45], [1.72, 5.17, 7.66], [0.0, 3.45, 8.58], [0.0, 5.17, 10.58], [1.73, 3.45, 11.55], [-0.0, 3.46, 13.5], [-1.72, 1.73, 14.46], [-1.72, 3.45, 16.36], [0.0, 1.73, 17.46], [0.0, 2.88, 30.74], [0.0, 0.57, 30.74], [-1.15, 5.18, 30.74], [1.16, 5.18, 30.74], [-1.72, 3.45, 29.64], [1.73, 3.45, 29.64], [0.0, 6.33, 28.54], [0.0, 4.03, 28.54], [-1.15, 1.73, 28.54], [1.16, 1.73, 28.54], [1.73, 3.45, 27.44], [-1.72, 3.45, 27.44], [0.0, 2.88, 26.34], [0.0, 0.57, 26.34], [-1.15, 5.18, 26.34], [1.16, 5.18, 26.34], [-1.72, 3.45, 25.24], [1.73, 3.45, 25.24], [0.0, 6.33, 24.14], [0.0, 4.03, 24.14], [-1.15, 1.73, 24.14], [1.16, 1.73, 24.14], [1.73, 3.45, 23.03], [-1.72, 3.45, 23.03], [0.0, 2.88, 21.93], [0.0, 0.57, 21.93], [-1.15, 5.18, 21.93], [1.16, 5.18, 21.93], [-1.72, 3.45, 20.83], [1.73, 3.45, 20.83], [0.0, 6.33, 19.73], [0.0, 4.03, 19.73], [-1.15, 1.73, 19.73], [1.16, 1.73, 19.73], [1.73, 3.45, 18.63], [-1.72, 3.45, 18.63]], "relaxed_positions_A": [[-1.73, 5.17, 7.66], [0.0, 6.9, 8.58], [0.0, 1.72, 10.58], [-1.73, 3.45, 11.55], [0.0, 6.9, 13.51], [1.72, 1.72, 14.48], [1.73, 3.45, 16.4], [-0.0, 5.18, 17.47], [1.72, 5.17, 7.66], [0.0, 3.45, 8.58], [0.0, 5.17, 10.58], [1.73, 3.45, 11.55], [0.0, 3.45, 13.51], [-1.72, 1.72, 14.48], [-1.73, 3.45, 16.4], [-0.0, 1.73, 17.49], [-0.0, 2.88, 30.72], [-0.0, 0.57, 30.72], [-1.15, 5.18, 30.72], [1.15, 5.18, 30.72], [-1.73, 3.45, 29.62], [1.73, 3.45, 29.62], [-0.0, 6.33, 28.52], [-0.0, 4.03, 28.52], [-1.15, 1.73, 28.52], [1.15, 1.73, 28.52], [1.73, 3.45, 27.42], [-1.73, 3.45, 27.42], [-0.0, 2.88, 26.32], [-0.0, 0.57, 26.32], [-1.15, 5.18, 26.32], [1.15, 5.18, 26.32], [-1.73, 3.45, 25.22], [1.73, 3.45, 25.22], [-0.0, 6.33, 24.11], [-0.0, 4.03, 24.11], [-1.15, 1.73, 24.11], [1.15, 1.73, 24.11], [1.73, 3.45, 23.03], [-1.73, 3.45, 23.03], [-0.0, 2.87, 21.94], [-0.0, 0.58, 21.94], [-1.15, 5.18, 21.94], [1.15, 5.18, 21.94], [-1.73, 3.45, 20.89], [1.73, 3.45, 20.89], [-0.0, 6.44, 19.75], [-0.0, 3.92, 19.75], [-1.26, 1.73, 19.75], [1.26, 1.73, 19.75], [1.73, 3.45, 18.62], [-1.73, 3.45, 18.62]], "largest_force_eV_per_A": 0.014}, "notes_on_the_results": {"warnings": ["Alone, the slab of NbAs has rearranged, moving an atom of Nb by 2.1 Å. Its bare levels are that slab's, and the work is measured against it.", "The new slab is one more start, and not a search of the face's reconstructions, and the second joined cell is one more placing. A lower joined cell would have a higher work, and could have another line-up and dipole. The comparison with measurements had each search's own bare slabs and joined cell, so it doesn't test a work that is found this way.", "The pairs of endings were ranked before this one was started again, and another could come first if it were too. The standard errors don't allow for that."]}, "run_times": ["structure search with the learned potential PET-MAD and D3 (52 atoms): 123 s on 16 vCPUs (Intel Xeon).", "r²SCAN+rVV10 relaxation of a slab in our DFT code, 7 runs (16 to 52 atoms): 63 to 633 s each on 16 vCPUs (AMD EPYC, Intel Xeon).", "r²SCAN+rVV10 single point of a slab in our DFT code, 7 runs (16 to 52 atoms): 60 to 427 s each on 16 vCPUs (Intel Xeon).", "r²SCAN+rVV10 single point of a slab, with spin, in our DFT code, 2 runs (52 atoms): 191 to 308 s each on 16 vCPUs (AMD EPYC, Intel Xeon).", "r²SCAN+rVV10 single point of a slab in our DFT code, 2 runs (16 atoms): 17 to 26 s each on 8 vCPUs (AMD EPYC).", "r²SCAN+rVV10 single point of a slab, with spin, in our DFT code (36 atoms): 117 s on 8 vCPUs (AMD EPYC).", "r²SCAN+rVV10 relaxation of a slab in our DFT code (16 atoms): 44 s on 8 vCPUs (AMD EPYC).", "search of a film's placings with the learned potential PET-MAD and D3 (52 atoms): 41 s on 16 vCPUs (Intel Xeon).", "r²SCAN+rVV10 relaxation of a slab in our DFT code (52 atoms): 443 s on 16 vCPUs (Intel Xeon)."]}